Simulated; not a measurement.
{"formula": "Ac2Fe2Si2C", "space_group": "C2/m", "property": "magnetic ground state among collinear orders", "method": {"name": "r²SCAN", "program": "dft", "known_error": "On metals of V to Ni other than oxides and halides in our tests, it told rightly whether a magnet has a net moment or is an antiferromagnet in 82 of 96, made strong magnets' net moments 14% too large on average, and gave moments to 13 of 22 that have no magnetic order."}, "notes": ["The moments are spins alone, and a site's is that within a sphere whose radius is about 0.4 of its atom's shortest bond.", "The values with spin–orbit coupling rest on a further run, with no atom moved and the spins started along c. All the others leave it out.", "Plain r²SCAN's moments in the antiferromagnetic metals that we tested were about right where the measured ones are large, but 1 to 2 μB too high where those are about 2 μB or less. Plain r²SCAN also gives moments, small or large, to many metals that have no magnetic order."], "caution": "Some of these results are doubtful; see the notes after them.", "structure": {"cell": {"a": 11.514, "b": 4.156, "c": 7.397, "beta": 127.49}, "sites": [["Ac", "4i", 0.4464, 0, 0.6984], ["Fe", "4i", 0.1846, 0, 0.0817], ["Si", "4i", 0.1987, 0, 0.7743], ["C", "2a", 0, 0, 0]], "relaxed_in": "r²SCAN", "starting_structure": "a calculated one from the Alexandria database"}, "values": {"magnetic_order": "antiferromagnetic", "kind_of_order_is_decided_in_this_method": true, "net_moment_μB_per_formula_unit": 0.0, "site_moments_μB": {"Fe": [1.81, -1.81]}, "with_spin_orbit": {"sizes_of_spin_moments_μB": {"Fe": 1.8}}, "without_it_on_the_same_k_points": {"sizes_of_spin_moments_μB": {"Fe": 1.81}}, "list_of_orders": [{"order": "the ground state's order (spins opposed in half of the Fe–Fe pairs at 3.20 Å, all at 3.64 Å and none at 6.03 Å)", "energy_meV_per_magnetic_atom": -203}, {"order": "spins opposed in half of the Fe–Fe pairs at 3.20 Å, all at 3.64 Å and all at 6.03 Å", "energy_meV_per_magnetic_atom": -197}, {"order": "spins opposed in all of the Fe–Fe pairs at 3.20 Å, all at 3.64 Å and all at 6.03 Å", "energy_meV_per_magnetic_atom": -150}, {"order": "spins opposed in none of the Fe–Fe pairs at 3.20 Å, all at 3.64 Å and all at 6.03 Å", "energy_meV_per_magnetic_atom": -143}, {"order": "parallel spins (1.0 μB on Fe)", "energy_meV_per_magnetic_atom": 0}]}, "ground_state": {"method": "r²SCAN", "program": "dft", "energy_above_hull_meV_per_atom": 0}, "notes_on_the_results": {"notes": ["By their coarse meshes of k-points, the list's energies can be several meV off.", "Spins are opposed in half of the Fe–Fe pairs at 3.20 Å and in all at 3.64 Å. The spins form (110) layers 1.4 to 2.4 Å apart, two up and two down.", "This is the lowest state found from 29 collinear starts. The list's distances and energies, per Fe, are from rougher runs with fewer k-points, on one structure close to the final one. With the two compared states relaxed and with the full k-points, this state lies 140 meV per Fe below the state without moments. The list leaves out further states, from −128 up.", "In its magnetic order, a distortion strains the crystal by up to 0.6% and shifts atoms by up to 0.04 Å, which is averaged out in the structure that is given."]}}